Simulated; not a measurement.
{"material": "amorphous Ge₇Se₆₈S₂₅", "family": "selector and phase-change alloys", "design": {"base": "Se", "second": "Ge", "second_percent": 7, "third": "S", "third_percent": 25, "fourth": null, "fourth_percent": 0}, "nominal_atomic_percent": {"Ge": 7.0, "S": 25.0, "Se": 68.0}, "method": "A learned potential (a NEP) cooled 6 melts of about 100 atoms (starting temperature 1200 K) at 0.7 K/ps, under 0.3 GPa, and another, PET-MAD, annealed them. r²SCAN+rVV10 then relaxed each glass's atoms and volume at 0 K. The melts were cooled under a load, which was chosen to bring six trial glasses near their measured densities. So fast a quench leaves more disorder than a real glass has, and the composition may really crystallise or unmix. VASP then calculated the cells in r²SCAN+rVV10 at one k-point, without spin. A cell counts as relaxed if no force is over 0.15 eV/Å. A learned potential proposes how the ions follow a strain or a field, and directions in which it slides are pinned. That can leave one cell's modulus a fifth too high. The moduli are Voigt's averages, an upper bound. Neighbours are counted within 0.4 Å of the sum of their covalent radii but not across four-membered rings, and their means are over the atoms. The mean bond length averages each kind of bond's median. The formation energy is from the elements' crystals and molecules, whose runs had their own cutoff and k-meshes, with no correction. The electrons' responses are plain r²SCAN's. The spectrum is of independent electrons on a finer mesh, with the empty bands raised by HSE06's shift. Tauc's line is fitted where α is 100,000 to 400,000 per cm. The index is at 1550 nm, from that spectrum alone. The index leaves out the defects' absorption, below the Tauc gap or under 0.25 eV in r²SCAN. A nearly gapless cell's index can be a fifth from the others'.", "check_against_measurements": {"summary": "Against measurements on chalcogenide films and glasses, this method's mean error, and its root-mean-square error in a change, were: density 3% low and 4% (32 cases, and 1 with no value); Young's modulus 14% low and 20% (32 cases); index 7% high and 11% (18 cases); dielectric constant κ 4% high and 24% (8 cases, and 2 with no value); Tauc gap 22% low and 29% (27 cases). Over amorphous materials of all sorts, they were 1% high and 2% for 50 bond lengths, and 1% high and 13% for 53 coordination numbers. Between like materials the Tauc gap did no better than predicting no change. There were too few cases to judge dielectric constant κ. No formation energy or thermal conductivity was compared.", "properties": {"density": {"bar": "met", "least_change_taken_as_resolved": "10%"}, "Young's modulus": {"bar": "missed, with an error in a change of 20%, against a bar of 13% and 44% for predicting no change", "least_change_taken_as_resolved": "22%"}, "refractive index": {"bar": "missed, with an error in a change of 11%, against a bar of 3.5% and 22% for predicting no change", "least_change_taken_as_resolved": "13%"}, "mean bond length": {"bar": "missed, with an error in a change of 2.7% among films, against a bar of 2% and 22% for predicting no change", "least_change_taken_as_resolved": "4%"}, "mean coordination number": {"bar": "missed, with an error in a change of 13% (15% among films), against a bar of 10% and 69% for predicting no change", "least_change_taken_as_resolved": "17%"}}, "failed": {"Tauc gap, between like materials": "an error in a change of 29%, against a bar of 9% and 24% for predicting no change"}}, "remarks": ["Tauc's line is fitted to the cells' mean r²SCAN spectrum of independent electrons, raised by that much, where α is 100,000 to 400,000 cm⁻¹."], "density_g_per_cm3": {"mean": 3.687, "standard_error": 0.02, "cells": 6}, "youngs_modulus_gpa": {"mean": 11.168, "standard_error": 0.51, "cells": 6}, "refractive_index": {"mean": 2.44, "standard_error": 0.012, "cells": 4}, "static_dielectric_constant": {"mean": 6.939, "standard_error": 0.215, "cells": 3}, "tauc_gap_ev": {"mean": 1.678, "standard_error": 0.011, "cells": 4}, "mean_coordination": {"mean": 2.137, "standard_error": 0.003, "cells": 6}, "mean_bond_length_angstrom": {"mean": 2.298, "standard_error": 0.002, "cells": 6}, "formation_energy_ev_per_atom": {"mean": 0.031, "standard_error": 0.001, "cells": 6}, "reuss_lower_bound_on_youngs_modulus_gpa": 10.046, "neighbours": {"Ge": {"S": {"number": 1.714, "median_distance_angstrom": 2.25}, "Se": {"number": 2.286, "median_distance_angstrom": 2.385}}, "S": {"Ge": {"number": 0.48, "median_distance_angstrom": 2.25}, "S": {"number": 0.293, "median_distance_angstrom": 2.046}, "Se": {"number": 1.227, "median_distance_angstrom": 2.214}}, "Se": {"Ge": {"number": 0.235, "median_distance_angstrom": 2.385}, "S": {"number": 0.451, "median_distance_angstrom": 2.214}, "Se": {"number": 1.309, "median_distance_angstrom": 2.357}}}, "spectrum": {"note": "Near and below the gap it includes the defect states that so fast a quench leaves.", "photon_energy_ev": [0.7, 1.2, 1.7, 2.2, 2.7, 3.2, 3.7, 4.2, 4.7], "epsilon_2": [1.433, 0.568, 0.145, 0.928, 3.509, 5.392, 6.349, 6.809, 6.117]}, "notes_on_the_results": {"remarks": ["Cell 2 gave no response to a field. Its gap in r²SCAN is under 0.25 eV, which is too narrow for a finite field.", "HSE06's highest filled and lowest empty levels at Γ, which may be a defect's, lie 1.93, 0.15, 1.99, 2.00 eV apart in the cells. It puts the six levels on each side of the gap 0.63 eV further apart, on average, than r²SCAN does.", "The cells' own indices are 2.471, 2.430, 2.413, 2.447, and those cells' mean density is 3.709 g/cm³."]}, "run_times": ["melt and quench on a learned NEP in LAMMPS, and an anneal on PET-MAD-S 1.6, 6 runs (100 atoms): 904 to 1,381 s each on 4 vCPUs (AMD EPYC, Intel Xeon).", "r²SCAN+rVV10 relaxation in VASP, 6 runs (100 atoms): 387 to 2,730 s each on 16 vCPUs (AMD EPYC, Intel Xeon).", "r²SCAN response to a field in VASP, 3 runs (100 atoms): 1,099 to 2,760 s each on 16 vCPUs (AMD EPYC, Intel Xeon).", "r²SCAN+rVV10 force constants in VASP, 3 runs (100 atoms): 527 to 793 s each on 16 vCPUs (AMD EPYC).", "r²SCAN+rVV10 elastic constants in VASP, 6 runs (100 atoms): 932 to 1,839 s each on 16 vCPUs (AMD EPYC, Intel Xeon).", "HSE06 levels in VASP, 4 runs (100 atoms): 180 to 1,503 s each on 16 vCPUs (AMD EPYC, Intel Xeon).", "r²SCAN optical spectrum in VASP, 4 runs (100 atoms): 593 to 1,071 s each on 16 vCPUs (AMD EPYC).", "r²SCAN response to a field in VASP, with no result: 156 s on 16 vCPUs (AMD EPYC)."]}